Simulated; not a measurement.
{"formula": "Li3N", "space_group": "P6/mmm", "property": "the elastic constants, and the bulk, shear and Young's moduli", "method": {"name": "small strains, starting from the crystal as relaxed in r²SCAN", "program": "our DFT code", "run_in": "r²SCAN", "as_run": ["Our DFT code strained the relaxed crystal, in r²SCAN."], "in_general": "The cell is strained slightly along each independent direction, its atoms are relaxed, and the elastic constants are read from the stresses, in the ground state's own method and magnetic order. The moduli are Hill's means for a dense polycrystal at 0 K. They say how a perfect crystal gives at first, and nothing of when it yields or breaks. Our DFT code, VASP or ABINIT gives the forces and stresses, and our own scripts fit the constants to them. Outside our DFT code they also relax the atoms, and they correct VASP's stress for its cutoff."}, "notes": ["Our DFT code strained the relaxed crystal, in r²SCAN."], "caution": "Some of these results are doubtful; see the notes after them.", "structure": {"cell": {"a": 3.61, "c": 3.856}, "sites": [["Li", "1a", 0, 0, 0], ["Li", "2d", "1/3", "2/3", 0.5], ["N", "1b", 0, 0, 0.5]], "relaxed_in": "r²SCAN", "starting_structure": "a measured one from the Crystallography Open Database"}, "values": {"bulk_modulus_in_GPa": 54, "shear_modulus_in_GPa": 35, "Young's_modulus_in_GPa": 85}, "notes_on_the_results": {"notes": ["Elastic constants in GPa (atoms relaxed under strains of about 1%, x along a and y in the plane of a and b): C₁₁ = 125, C₁₂ = 30.4, C₁₃ = 6.5, C₃₃ = 152, C₄₄ = 16.9.", "A polycrystal, by Hill's mean: bulk modulus 54.5 GPa, shear modulus 34.5 GPa, Young's modulus 85.5 GPa, Poisson's ratio 0.24. The crystal is so anisotropic that the mean is only a rough guide, since Reuss's and Voigt's bounds put the shear modulus between 28.7 and 40.3 GPa."]}, "run_times": {"this_calculation": ["Our DFT code, r²SCAN relaxation in a fixed cell for the elastic constants, 5 runs (4 atoms, 8×8×8 k-mesh): from 2 s (1 step) to 21 s (9 steps) on 4 vCPUs (Intel Xeon), summing to 49 s."]}}